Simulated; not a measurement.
{"formula": "Cu2ZnF8", "space_group": "P2_1/c", "property": "orbital make-up of the electronic states", "method": {"name": "r²SCAN, with Löwdin's projections of the states", "program": "our DFT code", "known_error": "In our tests on 61 crystals, our DFT code and VASP agreed within 0.05 eV on a centre and 1 point on a share nine times in ten, but another choice of orbitals often changes a share by 10 to 60% of itself, and typically moves a centre by 0.1 eV, or by 0.3 for an early metal's d and 0.7 for a metal's p."}, "notes": ["Our DFT code projects the states on free atoms' orbitals, made orthogonal by Löwdin's method, and our own script averages over energy, so counts and shares are approximate.", "A shell's centre is the mean energy of the middle 80% of its filled states, over all its element's atoms, and its marks are the means around their 10% and 90% points. Its count includes its share of the bonds, so a formally empty shell has one too.", "What a shell has below the lowest energy that is counted, as in the 2s bands of N, O and F, is left out, so its count can be short.", "In our tests against measurement (in arXiv:1505.05245 and arXiv:2007.11150), r²SCAN put the d states of Zn and Cd 1.6 to 3.2 eV too high.", "Energies are from the valence-band top, and states are counted down to −12 eV, or −17 for Zn 3d. A shell may have gaps between its marks, so its centre is a mean and needn't be a level. Weight in a distant band can pull a mark far out, and the centre too.", "The shares of the highest filled and the lowest empty state are means over any states that are degenerate with them. Those within 0.3 eV can differ, since a flatter band nearby can outweigh that state.", "The rest of the states lies in shells that aren't named, such as most elements' outer s, or in no orbital, as between the atoms. Most metals' empty p shells aren't projected on, so their neighbours' counts and shares take in part of that weight.", "The remaining notes are on the crystal's structure and ground state.", "In our tests on oxides and fluorides of Cu or Ag that is beyond divalent, the gap in r²SCAN was typically 45 to 65% narrower than HSE06's, which may itself be too wide."], "structure": {"cell": {"a": 5.303, "b": 4.926, "c": 10.636, "beta": 108.76}, "sites": [["Cu", "4e", 0.3719, 0.2404, 0.3148], ["Zn", "2a", 0, 0, 0], ["F", "4e", 0.0859, 0.2029, 0.1736], ["F", "4e", 0.1715, 0.2224, 0.4193], ["F", "4e", 0.3413, 0.7154, 0.5452], ["F", "4e", 0.4293, 0.7493, 0.2884]], "relaxed_in": "r²SCAN", "starting_structure": "a guess, made by putting other elements into another crystal's structure, and relaxing or resizing it with learned potentials"}, "values": {"filled_shells": {"Cu 3d": {"electrons_per_atom": 8.8, "centre_eV": -2.39, "lower_mark_eV": -5.2, "upper_mark_eV": -0.4}, "Zn 3d": {"electrons_per_atom": 9.9, "centre_eV": -3.32, "lower_mark_eV": -5.1, "upper_mark_eV": -1.3}, "F 2p": {"electrons_per_atom": 5.6, "centre_eV": -2.7, "lower_mark_eV": -5.3, "upper_mark_eV": -0.8}}, "shares_within_0.3_eV_of_the_valence_band_top_percent": {"F 2p": 47, "Cu 3d": 47, "Zn 3d": 4, "the rest": 2}, "shares_within_0.3_eV_of_the_conduction_band_bottom_percent": {"Cu 3d": 50, "F 2p": 45, "Zn 3d": 1, "the rest": 5}, "shares_of_the_highest_filled_state_percent": {"Cu 3d": 49, "F 2p": 47, "Zn 3d": 3, "the rest": 2}, "shares_of_the_lowest_empty_state_percent": {"Cu 3d": 52, "F 2p": 41, "Zn 3d": 1, "the rest": 7}}, "ground_state": {"method": "r²SCAN", "program": "our DFT code", "energy_above_hull_meV_per_atom": 94, "magnetic_order": "none"}, "run_times": {"this_property": ["Our DFT code, r²SCAN single point with density of states (22 atoms, 108 k-points, 726-point k-mesh for the density of states): 43 s on 16 vCPUs (AMD EPYC)."]}}